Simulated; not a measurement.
{"formula": "LaMnCuC", "space_group": "P4/nmm", "property": "altermagnetism and spin splitting", "method": {"name": "r²SCAN", "program": "dft", "known_error": "Its classing of a given order agreed with a second analysis for all 137 antiferromagnets in our tests, so it is as sure as the calculated order and structure."}, "notes": ["In the calculated order, spins are opposed in all of the Mn–Mn pairs at 2.44 Å and in none at 3.45 Å. The real crystal's pattern can be another.", "The remaining notes are on the crystal's structure and ground state.", "r²SCAN can give a metal moments that are too large, or that the real one lacks, and can choose the wrong order."], "structure": {"origin_choice": 2, "cell": {"a": 3.45, "c": 10.577}, "sites": [["La", "2c", 0.25, 0.25, 0.2491], ["Mn", "2a", 0.75, 0.25, 0], ["Cu", "2b", 0.75, 0.25, 0.5], ["C", "2c", 0.25, 0.25, 0.8864]], "relaxed_in": "r²SCAN", "starting_structure": "a calculated one from the Alexandria database"}, "values": {"is_altermagnet": false, "largest_spin_moment_within_a_sphere_μB": 2.55}, "ground_state": {"method": "r²SCAN", "program": "dft", "energy_above_hull_meV_per_atom": 148, "magnetic_order": "antiferromagnetic"}, "notes_on_the_results": {"notes": ["It isn't an altermagnet, since an inversion takes one spin's atoms to the other's, which makes the two spins' bands the same at every k-point. None of the orders that were searched is one."]}}